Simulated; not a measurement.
{"formula": "SrRuAl4", "space_group": "Pmma", "property": "orbital make-up of the electronic states", "method": {"name": "r²SCAN, with Löwdin's projections of the states", "program": "our DFT code", "known_error": "In our tests on 61 crystals, our DFT code and VASP agreed within 0.05 eV on a centre and 1 point on a share nine times in ten, but another choice of orbitals often changes a share by 10 to 60% of itself, and typically moves a centre by 0.1 eV, or by 0.3 for an early metal's d and 0.7 for a metal's p."}, "notes": ["Our DFT code projects the states on free atoms' orbitals, made orthogonal by Löwdin's method, and our own script averages over energy, so counts and shares are approximate.", "A shell's centre is the mean energy of the middle 80% of its filled states, over all its element's atoms, and its marks are the means around their 10% and 90% points. Its count includes its share of the bonds, so a formally empty shell has one too.", "Energies are from the Fermi level, and states are counted down to −12 eV, or −17 for Al 3p. A shell may have gaps between its marks, so its centre is a mean and needn't be a level. Weight in a distant band can pull a mark far out, and the centre too.", "Densities of states are of both spins, and are converged to about 5%, except beside narrow peaks and in dips. Those at the Fermi level are averaged over about 0.1 eV, so beside a steep edge they take in its tail.", "The rest of the states lies in shells that aren't named, such as most elements' outer s, or in no orbital, as between the atoms. Most metals' empty p shells aren't projected on, so their neighbours' counts and shares take in part of that weight.", "The empty d shell of Sr is projected on for the shares, and not for the counts.", "The d shell of Sr is wide enough to take in part of the neighbours' states, so its weight at the Fermi level can be too high."], "structure": {"cell": {"a": 7.872, "b": 4.143, "c": 7.405}, "sites": [["Sr", "2e", 0.25, 0, 0.3896], ["Ru", "2e", 0.25, 0, 0.821], ["Al", "2a", 0, 0, 0], ["Al", "2f", 0.25, 0.5, 0.0483], ["Al", "4j", 0.0726, 0.5, 0.7287]], "relaxed_in": "r²SCAN", "starting_structure": "a calculated one from the Alexandria database"}, "values": {"filled_shells": {"Ru 4d": {"electrons_per_atom": 7.8, "centre_eV": -2.42, "lower_mark_eV": -4.5, "upper_mark_eV": -0.7}, "Al 3p": {"electrons_per_atom": 2.2, "centre_eV": -2.9, "lower_mark_eV": -6.9, "upper_mark_eV": -0.4}}, "states_at_the_fermi_level_per_eV_per_atom": 0.47, "mean_states_per_eV_per_atom_in_ranges_from_the_fermi_level": {"−1.5 to 0 eV": 0.57, "−0.3 to 0 eV": 0.56, "0 to 0.3 eV": 0.42, "0 to 1.5 eV": 0.25}, "shares_at_the_fermi_level_percent": {"Al 3p": 53, "Ru 4d": 24, "Sr 4d": 14, "the rest": 9}, "states_at_the_fermi_level_per_eV_per_atom_of_its_element": {"Sr 4d": 0.38, "Ru 4d": 0.68, "Al 3p": 0.38}}, "ground_state": {"method": "r²SCAN", "program": "our DFT code", "energy_above_hull_meV_per_atom": 86, "magnetic_order": "none"}, "notes_on_the_results": {"notes": ["Within 1.5 eV of the Fermi level the density of states, per eV and atom and averaged over about 0.1 eV, is highest (0.72) at −0.55 eV. Within 1.5 eV of the Fermi level it is lowest (0.14) at +0.95 eV."]}, "run_times": {"this_property": ["Our DFT code, r²SCAN single point with density of states, 2 runs (12 atoms, 225 k-points, 1,296-point k-mesh for the density of states): 13 to 21 s each on 16 vCPUs (AMD EPYC).", "Of these, the runs added for the analysis of the shells (methods run: r²SCAN) used 5.6 vCPU-minutes.", "Of these, the runs added for the analysis of the Fermi level (methods run: r²SCAN) used 3.5 vCPU-minutes.", "A calculation may also rest on runs that weren't added for it."]}}